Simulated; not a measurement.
{"formula": "Ba3Sb2O7", "space_group": "I4/mmm", "property": "Mössbauer parameters", "of": {"nucleus": "121Sb"}, "method": {"name": "r²SCAN", "program": "dft", "known_error": "In our tests its isomer shifts missed 16 measured ones by 0.5 mm/s on average, and its quadrupole couplings missed 83 measured ones of various elements, three of them Sb's, by 10% in the median."}, "notes": ["The parameters are for atoms at rest. Velocities are for the γ ray of 37.13 keV. The coupling is eQVzz, for the ground level's tabulated quadrupole moment Q of −543 mb (Stone, IAEA, INDC(NDS)-0833, 2021).", "The isomer shift is against InSb, from the density at the nucleus by a straight line that is fitted to the measured shifts of 16 sites. In our tests that line put InSb itself at +0.47 mm/s, and not at zero. How well it ranks similar crystals hasn't been tested.", "Spin–orbit coupling is left out, which can move the gradients at and beside Sb. In our tests it moved some heavy elements' by next to nothing, and Bi's in Bi₂Se₃ by over half."], "caution": "The crystal's structure or ground state is in some doubt; see the notes after the results.", "values": {"sites": {"Sb": {"isomer_shift_mm_per_s": -2.68, "quadrupole_coupling_mm_per_s": 3.11, "Vzz_1e21_V_per_m2": -7.1, "asymmetry": 0, "Vzz_axis": "along c (towards a neighbouring O)"}}}, "structure": {"cell": {"a": 4.244, "c": 21.911}, "sites": [["Ba", "2a", 0, 0, 0], ["Ba", "4e", 0, 0, 0.1857], ["Sb", "4e", 0, 0, 0.4008], ["O", "2b", 0, 0, 0.5], ["O", "4e", 0, 0, 0.3054], ["O", "8g", 0, 0.5, 0.0986]], "relaxed_in": "r²SCAN", "starting_structure": "a calculated one from the Alexandria database"}, "ground_state": {"method": "r²SCAN", "program": "dft", "energy_above_hull_meV_per_atom": 119, "magnetic_order": "none"}, "notes_on_the_results": {"notes": ["By Löwdin's projections, Sb's valence shell holds 1.39 s and 1.77 p electrons, of which the p orbital along the axis of Vzz holds 0.61 electrons, and the two across it 0.58 each on average. These counts move charge from anions to cations, so they compare only between sites with like neighbours, and to about 0.03 electron. In our tests an imbalance of under 0.2 electron followed the gradient poorly. In a few test crystals an s electron was worth about −19 mm/s of shift, and a p electron +1.", "The remaining notes are on the crystal's structure and ground state.", "By the formula's charges, its Sb has a partly filled s shell, so in the real crystal those ions may split into two valences and open a gap. In our tests BaBiO₃, SrBiO₃ and BiO₂ were metals with one Bi site, but had gaps in lower forms with two."]}, "run_times": {"this_property": ["r²SCAN single point with electric field gradients (12 atoms, 1,125 k-points): 10 s on 16 vCPUs (AMD EPYC).", "r²SCAN single point with electric field gradients (12 atoms, 512 k-points): 12 s on 4 vCPUs (AMD EPYC).", "r²SCAN single point (12 atoms, 512 k-points): 23 s on 4 vCPUs (AMD EPYC).", "Together these used 5.0 vCPU-minutes."]}}